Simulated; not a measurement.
{"formula": "CsAuBr3", "space_group": "I4/mmm", "property": "relaxed structure and ground state", "method": {"name": "RPBE", "program": "dft", "in_general": "The crystal is relaxed with density functional theory in a plane-wave PAW code, using RPBE, a GGA functional, with spin. DFT starts from a learned potential's guess (PET-MAD or PET-OMat) where that lies near the starting structure, and from the starting structure too where the guess goes far. A few collinear magnetic orders are tried wherever a moment survives, and the relaxation keeps the starting symmetry unless such an order lowers it. All this is at 0 K, for perfectly ordered crystals, without zero-point energy, spin–orbit coupling, a Hubbard U or long-range dispersion forces."}, "structure": {"cell": {"a": 8.418, "c": 12.549}, "sites": [["Cs", "4d", 0, 0.5, 0.25], ["Au", "2a", 0, 0, 0], ["Au", "2b", 0, 0, 0.5], ["Br", "4e", 0, 0, 0.1951], ["Br", "8h", 0.2895, 0.2895, 0]], "relaxed_in": "RPBE", "starting_structure": "a calculated one from the Materials Project", "before_relaxation": {"space_group": "I4/mmm", "cell": {"a": 7.81, "c": 11.461}, "sites": [["Cs", "4d", 0, 0.5, 0.25], ["Au", "2a", 0, 0, 0], ["Au", "2b", 0, 0, 0.5], ["Br", "4e", 0, 0, 0.2131], ["Br", "8h", 0.2746, 0.2746, 0]]}}, "values": {"volume_Å3_per_atom": 44.46, "density_g_per_cm3": 4.25, "formation_energy_eV_per_atom": -0.918, "band_gap_eV": 1.18, "least_direct_gap_eV": 1.21, "magnetic_order": "none"}, "notes_on_the_results": {"notes": ["Relaxed CsAuBr₃: space group I4/mmm, 10 atoms in the primitive cell, 44.46 Å³ per atom, 4.25 g/cm³", "Neighbours: Cs has 12 Br (4 at 4.26 and 8 at 4.35 Å) [distorted CsBr₁₂ cuboctahedron]. Au1 has 6 Br (2 at 2.45 and 4 at 3.45 Å, the nearest two 180° apart). Au2 has 4 Br at 2.51 Å [AuBr₄ square]. Br1 has 1 Au at 2.45 Å and 4 Cs at 4.26 Å. Br2 has 2 Au at 2.51 and 3.45 Å (180° apart) and 4 Cs at 4.35 Å.", "Formation energy: −0.918 eV per atom, from bcc Cs (space group Im-3m), fcc Au (space group Fm-3m) and solid Br₂ (space group Cmce).", "Magnetism: no moments survive from a start with parallel spins.", "Band gap (RPBE): 1.18 eV, indirect, from Γ to the zone-boundary point k = (0.5, 0, 0.5). The least direct gap is 1.21 eV, at a point near k = (0.49, 0, 0). Here k is in the reciprocal axes of the conventional cell."]}, "run_times": {"this_calculation": ["RPBE single point (10 atoms, 3×3×3 k-mesh, spin-polarised): 6 s on 4 vCPUs (AMD EPYC).", "RPBE relaxation, 3 runs (10 atoms): from 7 s (75 k-points, 2 steps) to 13 s (75 k-points, 7 steps) on 4 vCPUs (AMD EPYC), summing to 31 s.", "RPBE single point with band energies, 3 runs (10 atoms, 3×3×3 k-mesh): from 9 s (bands at 26 k-points) to 10 s (bands at 37 k-points) on 4 vCPUs (AMD EPYC), summing to 28 s.", "Together these used 4.3 vCPU-minutes."]}}